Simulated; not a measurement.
{"formula": "Ni3Pt", "space_group": "Pmmm", "property": "surface energy and work function", "of": {"face": "(0 0 1)", "terminations": ["half a plane of Ni, with Ni at 1.21 Å and Ni at 2.42 Å beneath it as cut", "half a plane of Ni, with Pt at 1.37 Å beneath it as cut"]}, "method": {"name": "r²SCAN on a slab", "program": "dft", "known_error": "In our r²SCAN tests on four faces of Fe and Ni, work functions were 0.25 to 1.0 eV too low, and Fe's mean surface energy matched measurement; other magnets' are untested."}, "notes": ["The slab was started in the crystal's magnetic order, and no other was tried at the face.", "The surface stress is rough: in our test on one face of a metal, it went from 0.8 to 1.9 N/m with the mesh and the thickness.", "The moments are sizes, for each element's outermost atoms, however deep those lie. Each is within a sphere whose radius is about 0.4 of its atom's shortest bond, so a change in that bond at the face changes the value by that alone.", "The cut leaves half of one plane on each side, and a face that ends in a whole plane can have very different values.", "The cut breaks 32.4 Ni–Ni (2.41 to 2.73 Å) and 32.4 Ni–Pt (2.57 to 2.59 Å) bonds per nm², for the two new faces together.", "The slab's two sides differ, so its energy and stress are their means, and any pair of numbers is in the order of the terminations.", "The slab is bare and stoichiometric. A learned potential (PET-OMat) chose its cut and starting positions, from which r²SCAN relaxed it, with its middle held. A reconstruction may have been missed, and no other thickness was tried.", "The values leave out spin–orbit coupling.", "The remaining notes are on the crystal's structure and ground state.", "r²SCAN can give a metal moments that are too large, or that the real one lacks, and can choose the wrong order."], "structure": {"cell": {"a": 2.622, "b": 3.531, "c": 5.146}, "sites": [["Ni", "1a", 0, 0, 0], ["Ni", "2t", 0.5, 0.5, 0.2346], ["Pt", "1c", 0, 0, 0.5]], "relaxed_in": "r²SCAN", "starting_structure": "a calculated one from the Alexandria database", "slab": {"atoms": 24, "thickness_A": 15.4, "surface_cell": {"a": 2.62, "b": 7.06, "gamma": 90.0}}}, "values": {"mean_surface_energy_J_per_m2": 2.35, "work_function_eV": [4.42, 4.76], "mean_tensile_surface_stress_averaged_over_directions_N_per_m": 2.5, "outer_atoms_move_out_from_slab_middle_A": [{"Ni": -0.15}, {"Ni": -0.23}], "moment_within_spheres_of_topmost_atoms_μB": [{"Ni": 0.92, "Pt": 0.35}, {"Ni": 1.08, "Pt": 0.36}], "their_moment_within_spheres_in_the_crystal_μB": [{"Ni": 0.9, "Pt": 0.37}, {"Ni": 0.9, "Pt": 0.37}]}, "ground_state": {"method": "r²SCAN", "program": "dft", "energy_above_hull_meV_per_atom": 34, "magnetic_order": "ferromagnetic"}, "notes_on_the_results": {"notes": ["Another cut of this face gives 2.36 J/m², as the mean of its two sides.", "Another cut of this face gives 2.42 J/m².", "The remaining notes are on the crystal's structure and ground state.", "The crystal lies 34 meV per atom above another structure of this formula, one from the Materials Project in space group Pm-3m."]}, "run_times": {"this_property": ["The learned potential PET-OMat, first guess at the structure, which DFT may not use (4 atoms): 9 s on 4 vCPUs (AMD EPYC).", "The learned potential PET-OMat, screening and relaxations of candidate slabs, 3 runs (at most 96 atoms): from 21 s (1 face) to 1.8 min (12 faces) on 16 vCPUs (AMD EPYC), summing to 2.6 min.", "r²SCAN relaxation in a fixed cell, 6 runs (spin-polarised, cell with vacuum): from 45 s (20 atoms, 63 k-points, 4 steps) to 1.8 min (24 atoms, 84 k-points, 4 steps) on 16 vCPUs (AMD EPYC), summing to 6.7 min.", "r²SCAN single point, 11 runs (spin-polarised): from 17 s (4 atoms, 4,368 k-points) to 2.4 min (24 atoms, 168 k-points, cell with vacuum) on 16 vCPUs (AMD EPYC), summing to 11 min.", "Together these used 5.4 vCPU-hours.", "These runs were for 6 cuts of its faces together."]}}